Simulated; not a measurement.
{"formula": "YFe4Ge2", "space_group": "P4_2/mnm", "property": "phonon-limited electrical resistivity", "method": {"name": "An attempt at harmonic phonons and their coupling to each spin's electrons by linear response in PBEsol, without spin–orbit coupling, and then at the Boltzmann equation with the spins held as they came out, whose result our own script scales to the converged plasma energies", "program": "dft"}, "notes": ["Magnons and disorder of the spins are left out. They add to the resistivity and mix the two spins' currents, the more so the nearer the ordering temperature is, which isn't calculated here.", "These numbers are for spins that are held in order, which can itself make directions differ. If the real crystal orders only below 300 K, or not at all, then at 300 K its current isn't polarised, and any disordered moments may scatter more than the phonons do.", "It's in PBEsol since we don't run r²SCAN's linear response on magnets.", "The remaining notes are on the crystal's structure and ground state.", "r²SCAN puts the magnetic metals Cr, Fe and Co too low in energy beside many of their compounds, so one that has been made can seem unstable, most of all where that element is among its competing phases.", "r²SCAN can give a metal moments that are too large, or that the real one lacks, and can choose the wrong order."], "caution": "Some of these results are doubtful; see the notes after them.", "values": {"resistivity_300K_microohm_cm": null}, "structure": {"cell": {"a": 7.727, "c": 3.562}, "sites": [["Y", "2a", 0, 0, 0], ["Fe", "8i", 0.1515, 0.5774, 0], ["Ge", "4f", 0.2825, 0.2825, 0]], "relaxed_in": "r²SCAN", "starting_structure": "a calculated one from the Materials Cloud three-dimensional crystals database, as copied in the data set Massive Atomic Diversity"}, "ground_state": {"method": "r²SCAN", "program": "dft", "energy_above_hull_meV_per_atom": 69, "magnetic_order": "ferromagnetic"}, "notes_on_the_results": {"notes": ["No value is given. PBEsol loses or turns 63% of its moments, so the response would be of another state than the ground state's. Either state may be the real one.", "The run's numbers follow all the same. They may be far off.", "The DFT code relaxed the crystal again in PBEsol, starting from the ground state's magnetic order, where its volume is 10.5% smaller, its cell's proportions change by 14% and its atoms move by up to 0.10 Å. The moments within its atoms' spheres are 63% below the ground state's, and its net moment is 3.65 μB per formula unit, against the ground state's 9.90. Linear response gave its harmonic phonons and their coupling to each spin's electrons, on a mesh that stands for a supercell 13 Å wide.", "With the spins held as they came out, the Boltzmann equation gives a perfect crystal 42.2 μΩ cm from phonons at 300 K, as the inverse of its mean conductivity. It is 47.0 in the plane of a and b, and 35.1 along c. The mean free path, weighted by the current, is 6.48 nm.", "Carriers, in PBEsol: those of the majority spin have a plasma energy of 2.05 eV and 0.20 states per eV per atom, with λ = 0.19 and λ_tr = 0.20. Those of the minority have a plasma energy of 2.09 eV and 0.49 states per eV per atom, with λ = 0.88 and λ_tr = 0.83. λ_tr counts each collision by how much it turns the current.", "By Ziman's formula, each spin's conductivity goes as its plasma energy squared over λ_tr. If only phonons scatter, and no collision flips a spin, the current's spin polarisation is then +60% in the mean over directions, and runs from +45% to +69% with the direction.", "By Drude's formula, the resistivity is scaled from the plasma energies on the Fermi surface's mesh to the converged ones. On half as many points along each axis of that mesh, it differs by up to 3%. For any spin that carries much of the current, the full mesh's density of states is within 3% of the converged one. The phonons' own mesh wasn't refined. At q = (0.5, 0, 0) and q = (0.5, 0, 0.5) in the reciprocal axes of the cell that is given, where a distortion would double the primitive cell, the phonons are merely interpolated, so an instability there could be missed.", "The remaining notes are on the crystal's structure and ground state.", "Another structure of this formula, one from the Materials Project in space group Pnnm, lies 26 meV per atom below the crystal."], "on_the_method": {"known_error": "It leaves out magnons and disorder of the spins, and in our tests it gave 0.24 to 0.79 times the measured resistivities of seven magnets that are ordered at 300 K, and Fe's current a polarisation of 21%, against 77% measured in a film (arXiv:2412.20531). Those runs had passed the checks that this one failed."}}, "run_times": {"this_property": ["PBEsol single point, 2 runs (14 atoms, spin-polarised): 11 s (63 k-points) and 31 s (448 k-points) on 4 vCPUs (AMD EPYC).", "PBEsol relaxation, 2 runs (14 atoms, 192 k-points, spin-polarised): 11 s (2 steps) and 19 s (10 steps) on 16 vCPUs (AMD EPYC).", "PBEsol DFPT electron–phonon coupling with its ground state and Boltzmann resistivity (14 atoms, 216 k-points, 8-point q-mesh, 4,096-point fine k- and q-mesh, spin-polarised): 80 min on 60 vCPUs (Intel Xeon).", "Together these used 81 vCPU-hours."]}}